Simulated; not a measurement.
{"formula": "K4ZnW3O12", "space_group": "P-1", "property": "Bader charges", "method": {"name": "r²SCAN, with Bader's analysis of the density", "program": "our DFT code", "known_error": "In our tests on over 100 crystals, our DFT code's and VASP's mean charges of an element differed by 0.01 e in the median, and by about 0.3 e at most, in perchlorates, where our DFT code's match a calculation with all the electrons."}, "notes": ["Sites are numbered by element in the order of the structure's list, and are given only where an element's atoms differ by 0.05 e or more.", "A Bader charge is not an oxidation state: in a salt it's usually smaller, and in an alloy it also counts how the atoms share the space.", "Our own script averages the atoms' charges, and gives any maximum of the density on a bond between two like atoms of a non-metal or metalloid to those atoms.", "The values leave out spin–orbit coupling.", "The remaining notes are on the crystal's structure and ground state.", "In a wide-gap oxide of Ti, V, Nb, Ta, Mo or W, the gap in r²SCAN is typically 0 to 15% below the measured edge of absorption, by our tests."], "structure": {"cell": {"a": 7.864, "b": 9.845, "c": 10.036, "alpha": 94.66, "beta": 106.29, "gamma": 105.76}, "sites": [["K", "1a", 0, 0, 0], ["K", "1d", 0.5, 0, 0], ["K", "2i", 0.1385, 0.8842, 0.5662], ["K", "2i", 0.2479, 0.4744, 0.5311], ["K", "2i", 0.2898, 0.7793, 0.2412], ["Zn", "2i", 0.3352, 0.4452, 0.1347], ["W", "2i", 0.1109, 0.6059, 0.8485], ["W", "2i", 0.2686, 0.2677, 0.8224], ["W", "2i", 0.3789, 0.1869, 0.363], ["O", "2i", 0.0561, 0.2699, 0.703], ["O", "2i", 0.0951, 0.6279, 0.6726], ["O", "2i", 0.1147, 0.4991, 0.1496], ["O", "2i", 0.1775, 0.7773, 0.9516], ["O", "2i", 0.2074, 0.1315, 0.4462], ["O", "2i", 0.2649, 0.271, 1.0027], ["O", "2i", 0.2845, 0.5203, 0.9135], ["O", "2i", 0.2832, 0.094, 0.7868], ["O", "2i", 0.3363, 0.0559, 0.2151], ["O", "2i", 0.3779, 0.36, 0.3156], ["O", "2i", 0.3989, 0.788, 0.5145], ["O", "2i", 0.4663, 0.3777, 0.7805]], "relaxed_in": "r²SCAN", "starting_structure": "a measured one from the Crystallography Open Database"}, "values": {"mean_charges_e": {"K": 0.88, "Zn": 1.42, "W": 2.93, "O": -1.14}, "charges_of_unlike_sites_e": {"W1": 2.93, "W2": 2.95, "W3": 2.9, "O1": -1.11, "O2": -1.13, "O3": -1.17, "O4": -1.12, "O5": -1.13, "O6": -1.16, "O7": -1.16, "O8": -1.1, "O9": -1.15, "O10": -1.19, "O11": -1.14, "O12": -1.18}, "mean_basin_volumes_Å3": {"K": 20.4, "Zn": 9.9, "W": 11.7, "O": 18.7}}, "ground_state": {"method": "r²SCAN", "program": "our DFT code", "energy_above_hull_meV_per_atom": 7, "magnetic_order": "none"}, "run_times": {"this_property": ["Our DFT code, r²SCAN single point with Bader charges (40 atoms, 60 k-points): 39 s on 16 vCPUs (AMD EPYC)."]}}